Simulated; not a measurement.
{"formula": "Y2Mn2Ni15", "space_group": "R-3m", "property": "relaxed structure and formation energy", "method": {"name": "r²SCAN", "program": "dft", "known_error": "On magnetic metals in our tests, it missed measured formation enthalpies by 0.08 eV per atom and volumes by 2% on average. Its competing phases and elements may have used any of our builds. Put on one zero, their energies agreed within 0.13 meV per atom in nine of ten, but about one magnetic run in fifty ended in another state."}, "notes": ["A learned potential took the relaxation's first steps, and DFT finished it. No distortion of lower symmetry was looked for, except any that an order of spins or orbitals brings, so the crystal may be unstable against one.", "The hull is built from a list of measured and predicted phases of these elements, in the same method. Most of those were relaxed by a learned potential and then loosely by DFT, which in a few left the potential's cell as it was.", "In our tests the cohesive energies of 22 transition metals missed by 0.4 eV per atom on average, and a compound carries its elements' errors in proportion.", "The states at the Fermi level are averaged over about 0.1 eV.", "A label such as Ni1 counts that element's sites, in the structure's order.", "The formation energy is relative to hcp Y (ferromagnetic in r²SCAN, unlike the real metal; the moments lower that metal by about 40 meV per Y atom), antiferromagnetic δ-Mn (lower in r²SCAN than its usual form) and ferromagnetic fcc Ni.", "Our list of phases has no other structure of this formula, so none was compared.", "r²SCAN can give a metal moments that are too large, or that the real one lacks, and can choose the wrong order."], "values": {"formation_energy_eV_per_atom": -0.224, "energy_above_hull_meV_per_atom": 40, "cohesive_energy_eV_per_atom": 4.67, "band_gap_eV": 0.0, "states_at_fermi_level_per_eV_per_atom": 0.83, "unenhanced_sommerfeld_coefficient_mJ_per_K2_per_mol_of_atoms": 1.96, "density_g_per_cm3": 8.12, "volume_Å3_per_atom": 12.58, "magnetic_order": "ferromagnetic", "kind_of_order_is_decided_in_this_method": true, "net_moment_μB_per_formula_unit": 14.87, "dimensions_of_bonding": 3, "is_polar": false, "nearest_neighbours_Å": {"Ni–Ni": 2.38, "Mn–Mn": 2.49, "Y–Ni": 2.93}, "neighbours": {"Y": "18 Ni at 2.93 to 3.24 Å, 1 Mn at 2.97 Å and 1 Y at 3.69 Å", "Mn": "1 Mn at 2.49 Å, 12 Ni (3 at 2.51, 3 at 2.55 and 6 at 2.74 Å) and 1 Y at 2.97 Å", "Ni1": "8 Ni (4 at 2.38 and 4 at 2.39 Å), 2 Mn at 2.51 Å and 2 Y at 3.24 Å [icosahedron]", "Ni2": "8 Ni at 2.38 to 2.53 Å, 2 Mn at 2.74 Å and 2 Y at 2.93 Å [distorted icosahedron]", "Ni3": "8 Ni at 2.39 to 2.53 Å, 1 Mn at 2.55 Å and 3 Y (1 at 2.94, 1 at 3.11 and 1 at 3.15 Å) [distorted icosahedron]"}, "lowest_mixture_of_other_formulas": [{"formula": "YNi5", "space_group": "P6/mmm", "share_of_atoms": 0.632, "formation_energy_eV_per_atom": -0.292, "structure_is_from": "the Materials Project"}, {"formula": "MnNi3", "space_group": "Pm-3m", "share_of_atoms": 0.316, "formation_energy_eV_per_atom": -0.203, "structure_is_from": "the Materials Project"}, {"formula": "MnNi", "space_group": "Pm-3m", "share_of_atoms": 0.053, "formation_energy_eV_per_atom": -0.292, "structure_is_from": "the Materials Project"}], "energy_above_that_mixture_meV_per_atom": 40}, "structure": {"cell": {"a": 8.266, "c": 12.117}, "sites": [["Y", "6c", 0, 0, 0.3477], ["Mn", "6c", 0, 0, 0.1029], ["Ni", "9d", 0.5, 0, 0.5], ["Ni", "18f", 0.2951, 0, 0], ["Ni", "18h", 0.1663, 0.8337, 0.1778]], "relaxed_in": "r²SCAN", "before_relaxation": {"source": "a calculated one from the Alexandria database", "space_group": "R-3m", "cell": {"a": 8.326, "c": 12.22}, "sites": [["Y", "6c", 0, 0, 0.3459], ["Mn", "6c", 0, 0, 0.1018], ["Ni", "9d", 0.5, 0, 0.5], ["Ni", "18f", 0.2954, 0, 0], ["Ni", "18h", 0.1662, 0.8338, 0.1784]]}}, "notes_on_the_results": {"notes": ["The relaxed crystal is itself among the listed phases, one from Alexandria."]}, "run_times": {"relaxation_and_ground_state": ["The learned potential PET-OMat, first guess at the structure, which DFT may not use (19 atoms): 13 s on 4 vCPUs (Intel Xeon).", "r²SCAN single point (19 atoms, 50 k-points, spin-polarised): 29 s on 4 vCPUs (Intel Xeon 6975P-C).", "r²SCAN single point, 7 runs (spin-polarised): from 11 s (19 atoms, 200 k-points, light settings) to 4.0 min (38 atoms, 128 k-points, light settings) on 16 vCPUs, summing to 9.7 min.", "r²SCAN single point, 2 runs (38 atoms, 128 k-points, spin-polarised, light settings): 5 s each on one H100 GPU.", "r²SCAN relaxation, 2 runs (spin-polarised): 25 s (19 atoms, 175 k-points, 5 steps) and 2.1 min (38 atoms, 90 k-points, 6 steps) on 16 vCPUs (AMD EPYC).", "r²SCAN single point, 4 runs (spin-polarised, light settings): from 65 s (19 atoms, 200 k-points) to 18 min (76 atoms, 64 k-points) on 16 vCPUs, summing to 26 min.", "r²SCAN single point with band energies (19 atoms, 400 k-points, bands at 110 k-points, spin-polarised): 64 s on 16 vCPUs (AMD EPYC).", "Together these used 11 vCPU-hours and 10 s of an H100."]}}